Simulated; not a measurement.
{"formula": "Cs3CaV2O8", "space_group": "C2/m", "property": "magnetic ground state among collinear orders", "method": {"name": "r²SCAN", "program": "dft", "known_error": "On oxides and halides that come out as metals without a U in our tests, it told rightly whether a magnet has a net moment or is an antiferromagnet in 25 of 44, and gave moments to 32 of 38 that have no magnetic order. Its competing phases and elements may have used any of our builds. Put on one zero, their energies agreed within 0.13 meV per atom in nine of ten, but about one magnetic run in fifty ended in another state."}, "notes": ["The moments are spins alone, and a site's is that within a sphere whose radius is about 0.4 of its atom's shortest bond.", "A label such as O2 counts that element's sites, in the structure's order.", "r²SCAN can give a metal moments that are too large, or that the real one lacks, and can choose the wrong order."], "caution": "Some of these results are doubtful; see the notes after them.", "structure": {"cell": {"a": 10.659, "b": 6.219, "c": 8.23, "beta": 92.26}, "sites": [["Cs", "2a", 0, 0, 0], ["Cs", "4i", 0.3352, 0, 0.7072], ["Ca", "2c", 0, 0, 0.5], ["V", "4i", 0.3282, 0, 0.269], ["O", "4i", 0.1801, 0, 0.3421], ["O", "4i", 0.3183, 0, 0.063], ["O", "8j", 0.0909, 0.2731, 0.6676]], "relaxed_in": "r²SCAN", "starting_structure": "a calculated one from the Alexandria database"}, "values": {"magnetic_order": "ferromagnetic", "kind_of_order_is_decided_in_this_method": false, "net_moment_μB_per_formula_unit": 1.0, "magnetisation_T": 0.043, "site_moments_μB": {"V": -0.06, "O2": 0.21, "O3": 0.13}, "spin_polarisation_at_fermi_level_percent": -100, "whole_band_gap_of_the_insulating_spin_eV": 4.37, "list_of_orders": [{"order": "parallel spins", "energy_meV_per_magnetic_atom": 0}, {"order": "spins opposed in 2/3 of the O–O pairs at 3.72 Å, none at 7.22 Å and 1/3 at 8.02 Å", "energy_meV_per_magnetic_atom": 3.6}, {"order": "spins opposed in 1/3 of the O–O pairs at 3.72 Å, all at 7.22 Å and 2/3 at 8.02 Å", "energy_meV_per_magnetic_atom": 3.8}, {"order": "spins opposed in 1/3 of the O–O pairs at 3.72 Å, 2/3 at 7.22 Å and 1/3 at 8.02 Å", "energy_meV_per_magnetic_atom": 3.9}, {"order": "spins opposed in all of the O–O pairs at 3.72 Å, all at 7.22 Å and none at 8.02 Å", "energy_meV_per_magnetic_atom": 4.9}]}, "ground_state": {"method": "r²SCAN", "program": "dft", "energy_above_hull_meV_per_atom": 63}, "notes_on_the_results": {"notes": ["By their coarse meshes of k-points, the list's energies can be several meV off.", "The polarisation is averaged over about 0.1 eV, and is negative since it favours the minority spin.", "The crystal's relaxation began in space group P-3m1 with 14 atoms in the primitive cell, and didn't keep that symmetry.", "The magnetic order is undecided, since the lowest states are too close to rank with confidence. One of them has opposed spins and no net moment, and the values are for another.", "This is the lowest state found from ten collinear starts. The list's distances and energies, per magnetic atom, are from rougher runs with fewer k-points, on the structure to which parallel spins first relaxed. With the two compared states relaxed and with the full k-points, the best other state (spins opposed in 1/3 of the pairs at 3.72 Å, all at 7.22 Å and 2/3 at 8.02 Å) lies 0.6 meV per magnetic atom higher. The list leaves out further states, from +4.0 up. The atoms that count as magnetic here are 3/4 of the O.", "Parallel spins gain 1.9 meV per magnetic atom by a distortion that changes the crystal's symmetry, to which an opposed order led, and the comparison allows for that.", "The ground state's Fermi level lies about 0.2 eV below a gap of about 3.8 eV, with 1 hole between them for every 14 atoms. It is a half-metal, with its gap in the majority spin. The crystal's carriers and moments are those of holes in its anions' p bands. A functional without exact exchange spreads such holes too far, and so can a hybrid on the same symmetric structure. A real crystal would probably trap them, on single anions or in bonds between two, and not be a magnetic metal."]}}